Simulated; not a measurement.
{"formula": "Li4TiO4", "space_group": "Cmcm", "property": "electric field gradients and quadrupole couplings", "method": {"name": "r²SCAN", "program": "dft", "known_error": "In our tests on 74 crystals, 83 quadrupole couplings of various elements lay typically 10% from the measured ones, and within 25% four times in five, though small ones can be far off."}, "notes": ["The gradients are for atoms at rest. Vzz is the tensor's principal value of largest size. A coupling is the size of eQVzz/h, for the isotope's tabulated quadrupole moment Q (Stone, IAEA, INDC(NDS)-0833, 2021). A site's number counts its element's sites in the structure's order.", "The remaining notes are on the crystal's structure and ground state.", "In a wide-gap oxide of Ti, V, Nb, Ta, Mo or W, the gap in r²SCAN is typically 0 to 15% below the measured edge of absorption, by our tests."], "caution": "Some of these results are doubtful; see the notes after them.", "structure": {"cell": {"a": 7.884, "b": 7.357, "c": 6.12}, "sites": [["Li", "8e", 0.1593, 0, 0], ["Li", "8g", 0.1456, 0.2682, 0.25], ["Ti", "4c", 0, 0.6589, 0.25], ["O", "8f", 0, 0.2031, 0.5016], ["O", "8g", 0.1982, 0.5308, 0.25]], "relaxed_in": "r²SCAN", "starting_structure": "a calculated one from the Materials Project"}, "values": {"sites": {"Li1": {"Vzz_1e21_V_per_m2": 0.1, "asymmetry": 0.85, "isotope": "7Li", "quadrupole_coupling_size_MHz": 0.097, "highest_NQR_line_MHz": 0.054}, "Li2": {"Vzz_1e21_V_per_m2": 0.181, "asymmetry": 0.46, "isotope": "7Li", "quadrupole_coupling_size_MHz": 0.175, "highest_NQR_line_MHz": 0.091}, "Ti": {"Vzz_1e21_V_per_m2": 3.21, "asymmetry": 0.53, "Vzz_axis": "along b", "isotope": "49Ti", "quadrupole_coupling_size_MHz": 19.2, "highest_NQR_line_MHz": 3.99}, "O1": {"Vzz_1e21_V_per_m2": -0.93, "asymmetry": 0.7, "isotope": "17O", "quadrupole_coupling_size_MHz": 0.575, "highest_NQR_line_MHz": 0.16}, "O2": {"Vzz_1e21_V_per_m2": -1.98, "asymmetry": 0.4, "isotope": "17O", "quadrupole_coupling_size_MHz": 1.23, "highest_NQR_line_MHz": 0.358}}}, "ground_state": {"method": "r²SCAN", "program": "dft", "energy_above_hull_meV_per_atom": 0, "magnetic_order": "none"}, "notes_on_the_results": {"notes": ["Where the asymmetry is near 1, Vzz's sign and axis say little.", "The remaining notes are on the crystal's structure and ground state.", "Learned potentials relaxed some other structures of this formula and put them higher, and DFT didn't calculate them, so one may still be lower."]}, "run_times": {"this_property": ["r²SCAN single point with electric field gradients (18 atoms, 200 k-points): 13 s on 4 vCPUs (AMD EPYC)."]}}